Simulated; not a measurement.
{"formula": "CsP4H7", "space_group": "P1", "property": "electric field gradients and quadrupole couplings", "method": {"name": "r²SCAN", "program": "dft", "known_error": "In our tests on 74 crystals, 83 quadrupole couplings of various elements lay typically 10% from the measured ones, and within 25% four times in five, though small ones can be far off."}, "notes": ["The gradients are for atoms at rest. Vzz is the tensor's principal value of largest size. A coupling is the size of eQVzz/h, for the isotope's tabulated quadrupole moment Q (Stone, IAEA, INDC(NDS)-0833, 2021). A site's number counts its element's sites in the structure's order.", "Our tests had no ²H.", "The remaining notes are on the crystal's structure and ground state.", "The gap in r²SCAN is typically 20 to 30% too narrow, by our tests."], "caution": "Some of these results are doubtful; see the notes after them.", "structure": {"cell": {"a": 5.982, "b": 6.153, "c": 7.01, "alpha": 111.19, "beta": 96.48, "gamma": 113.25}, "sites": [["Cs", "1a", 0, 0, 0], ["P", "1a", 0.2848, 0.2073, 0.5927], ["P", "1a", 0.2779, 0.5678, 0.7899], ["P", "1a", 0.6261, 0.7619, 0.4448], ["P", "1a", 0.7401, 0.4873, 0.2299], ["H", "1a", 0.0702, 0.4753, 0.8737], ["H", "1a", 0.129, 0.6067, 0.6436], ["H", "1a", 0.364, 0.6434, 0.3317], ["H", "1a", 0.5553, 0.3246, 0.6743], ["H", "1a", 0.5471, 0.3715, 0.0317], ["H", "1a", 0.6085, 0.2829, 0.2878], ["H", "1a", 0.7057, 0.9451, 0.3572]], "relaxed_in": "r²SCAN", "starting_structure": "a calculated one from the Alexandria database"}, "values": {"sites": {"Cs": {"Vzz_1e21_V_per_m2": 6.38, "asymmetry": 0.99, "isotope": "133Cs", "quadrupole_coupling_size_MHz": 0.529, "highest_NQR_line_MHz": 0.101}, "P1": {"Vzz_1e21_V_per_m2": -12.0, "asymmetry": 0.85}, "P2": {"Vzz_1e21_V_per_m2": -9.52, "asymmetry": 0.37}, "P3": {"Vzz_1e21_V_per_m2": -10.4, "asymmetry": 0.22}, "P4": {"Vzz_1e21_V_per_m2": -9.96, "asymmetry": 0.26}, "H1": {"Vzz_1e21_V_per_m2": 1.61, "asymmetry": 0.14, "isotope": "2H", "quadrupole_coupling_size_MHz": 0.111, "highest_NQR_line_MHz": 0.087}, "H2": {"Vzz_1e21_V_per_m2": 1.63, "asymmetry": 0.12, "isotope": "2H", "quadrupole_coupling_size_MHz": 0.112, "highest_NQR_line_MHz": 0.088}, "H3": {"Vzz_1e21_V_per_m2": 1.69, "asymmetry": 0.06, "isotope": "2H", "quadrupole_coupling_size_MHz": 0.117, "highest_NQR_line_MHz": 0.09}, "H4": {"Vzz_1e21_V_per_m2": 1.76, "asymmetry": 0.16, "isotope": "2H", "quadrupole_coupling_size_MHz": 0.121, "highest_NQR_line_MHz": 0.096}, "H5": {"Vzz_1e21_V_per_m2": 1.52, "asymmetry": 0.06, "isotope": "2H", "quadrupole_coupling_size_MHz": 0.105, "highest_NQR_line_MHz": 0.08}, "H6": {"Vzz_1e21_V_per_m2": 1.64, "asymmetry": 0.07, "isotope": "2H", "quadrupole_coupling_size_MHz": 0.113, "highest_NQR_line_MHz": 0.087}, "H7": {"Vzz_1e21_V_per_m2": 1.74, "asymmetry": 0.08, "isotope": "2H", "quadrupole_coupling_size_MHz": 0.12, "highest_NQR_line_MHz": 0.092}}}, "ground_state": {"method": "r²SCAN", "program": "dft", "energy_above_hull_meV_per_atom": 40, "magnetic_order": "none"}, "notes_on_the_results": {"notes": ["Where the asymmetry is near 1, Vzz's sign and axis say little."]}, "run_times": {"this_property": ["r²SCAN single point with electric field gradients (12 atoms, 210 k-points): 12 s on 16 vCPUs (Intel Xeon)."]}}